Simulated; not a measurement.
{"formula": "CaYPS", "space_group": "R3m", "property": "band gap under pressure", "method": {"name": "r²SCAN, from cells of slightly less and more volume with the shape and atoms relaxed, at 0 K", "program": "dft", "known_error": "In our tests of r²SCAN on nine mostly stiff crystals without moments, the gap's dE/d ln V was on average 1.0 eV from the measured one and its dE/dP 7 meV per GPa, though a soft crystal's error per GPa can be many times that."}, "values": {"gap_slope_with_pressure_meV_per_GPa": -46.7, "gap_slope_with_log_volume_eV": 3.29, "least_direct_gap_slope_with_log_volume_eV": 2.68, "hydrostatic_bulk_modulus_GPa": 70.5}, "structure": {"cell": {"a": 4.033, "c": 19.886}, "sites": [["Ca", "3a", 0, 0, 0], ["Y", "3a", 0, 0, 0.4943], ["P", "3a", 0, 0, 0.7523], ["S", "3a", 0, 0, 0.2453]], "relaxed_in": "r²SCAN", "starting_structure": "a calculated one from the Alexandria database"}, "ground_state": {"method": "r²SCAN", "program": "dft", "energy_above_hull_meV_per_atom": 84, "band_gap_eV": 0.89, "magnetic_order": "none"}, "notes_on_the_results": {"notes": ["With 2% less and more volume (steps of 0.02 in ln V), and the shape and atoms relaxed, the pressure changes by +1.47 and −1.35 GPa, which is a bulk modulus of 70.5 GPa. Each 1% of volume changes a by 0.32% and c by 0.35%.", "The r²SCAN gap changes by −67 meV when squeezed and by +64 meV when stretched, so dE/d ln V is 3.29 eV and dE/dP is −46.7 meV per GPa.", "The least direct gap changes by −55 meV when squeezed and by +52 meV when stretched, so its dE/d ln V is 2.68 eV and its dE/dP is −38.0 meV per GPa.", "The remaining notes are on the crystal's structure and ground state.", "At its size, the gap in r²SCAN is typically 20 to 40% too narrow, by our tests, and can be under half the real one."]}, "run_times": {"this_property": ["r²SCAN relaxation in a fixed cell, 5 runs (4 atoms, 500 k-points): from 6 s (1 step) to 11 s (4 steps) on 4 vCPUs (AMD EPYC), summing to 42 s.", "r²SCAN single point with band energies, 3 runs (4 atoms, 256 k-points, bands at 39 k-points): 5 to 8 s each on 4 vCPUs (AMD EPYC), summing to 20 s.", "Together these used 4.1 vCPU-minutes."]}}